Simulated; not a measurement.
{"formula": "Na2Ga2GeS6", "space_group": "Fdd2", "property": "the band gap as a Kohn–Sham gap plus an explicit derivative discontinuity", "method": {"name": "the GLLB-SC potential, starting from the crystal as relaxed in r²SCAN", "program": "GPAW 26.7.0", "run_in": "GLLB-SC", "in_general": "Kuisma and colleagues' potential (2010) models exact exchange, and jumps when an electron is added. It runs self-consistently on the ground state's structure, in any antiferromagnetic order, without spin–orbit coupling. Against measured gaps (Tran and Blaha's list, 2017), at measured cells, ours err by 0.35 eV without bias for 29 common s–p semiconductors. They average 0.8 eV too high for 19 wide-gap insulators, and 0.9 too low for four copper(I) compounds. GPAW gives the levels and the discontinuity, and our own scripts find the band edges. Any check in JDFTx uses pseudopotentials from an atomic solver of our own, since it can't read GPAW's files."}, "structure": {"cell": {"a": 12.588, "b": 22.667, "c": 7.322}, "sites": [["Na", "16b", 0.0834, 0.2049, 0], ["Ga", "16b", 0.1092, 0.1171, 0.538], ["Ge", "8a", 0, 0, 0.2536], ["S", "16b", 0.0502, 0.4251, 0.5806], ["S", "16b", 0.0643, 0.3612, 0.0689], ["S", "16b", 0.1109, 0.2735, 0.6763]], "relaxed_in": "r²SCAN", "starting_structure": "a measured one from the Crystallography Open Database"}, "values": {"band_gap_in_GLLB-SC_in_eV": 4.76, "excess_of_the_least_direct_gap_over_the_band_gap_in_GLLB-SC_in_eV": 0}, "notes_on_the_results": {"notes": ["Band gap in GLLB-SC, by GPAW, on the structure that r²SCAN gave: 4.76 eV, direct, at Γ.", "The Kohn–Sham levels lie 3.41 eV apart, and the derivative discontinuity raises the empty ones by 1.35 eV.", "Band gap in r²SCAN itself, by our DFT code in the ground state: 3.25 eV, direct, at Γ."]}, "run_times": {"this_calculation": ["GPAW, GLLB-SC ground state and band-edge search (22 atoms, 21 k-points): 19 min on 16 vCPUs (AMD EPYC)."]}}